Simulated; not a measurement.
{"formula": "Sr4N2BrCl", "space_group": "R-3m", "property": "Bader charges", "method": {"name": "r²SCAN, with Bader's analysis of the density", "program": "our DFT code", "known_error": "In our tests on over 100 crystals, our DFT code's and VASP's mean charges of an element differed by 0.01 e in the median, and by about 0.3 e at most, in perchlorates, where our DFT code's match a calculation with all the electrons."}, "notes": ["A Bader charge is not an oxidation state: in a salt it's usually smaller, and in an alloy it also counts how the atoms share the space.", "Our own script averages the atoms' charges, and gives any maximum of the density on a bond between two like atoms of a non-metal or metalloid to those atoms.", "The remaining notes are on the crystal's structure and ground state.", "The gap in r²SCAN is typically 20 to 30% too narrow, by our tests."], "caution": "The crystal's structure or ground state is in some doubt; see the notes after the results.", "structure": {"cell": {"a": 3.911, "c": 43.086}, "sites": [["Sr", "6c", 0, 0, 0.1163], ["Sr", "6c", 0, 0, 0.3876], ["N", "6c", 0, 0, 0.248], ["Br", "3a", 0, 0, 0], ["Cl", "3b", 0, 0, 0.5]], "relaxed_in": "r²SCAN", "starting_structure": "a calculated one from the Materials Project"}, "values": {"mean_charges_e": {"Sr": 1.44, "N": -2.02, "Br": -0.85, "Cl": -0.87}, "mean_basin_volumes_Å3": {"Sr": 19.1, "N": 22.9, "Br": 36.2, "Cl": 31.9}}, "ground_state": {"method": "r²SCAN", "program": "our DFT code", "energy_above_hull_meV_per_atom": 0, "magnetic_order": "none"}, "notes_on_the_results": {"notes": ["The remaining notes are on the crystal's structure and ground state.", "Learned potentials relaxed some other structures of this formula and put them higher, and DFT didn't calculate them, so one may still be lower."]}, "run_times": {"this_property": ["Our DFT code, r²SCAN single point with Bader charges (8 atoms, 200 k-points): 10 s on 4 vCPUs (Intel Xeon)."]}}